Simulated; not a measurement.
{"formula": "Rb3La3NpO8", "space_group": "R-3m", "property": "magnetic ground state among collinear orders", "method": {"name": "r²SCAN", "program": "dft", "known_error": "On compounds of Ce, Yb and the actinides in our tests, it told rightly whether a magnet has a net moment or is an antiferromagnet in 29 of 41, and gave moments to 30 of 43 that have no magnetic order."}, "notes": ["The moments are spins alone, and a site's is that within a sphere whose radius is about 0.4 of its atom's shortest bond.", "The values with spin–orbit coupling rest on a further run, with no atom moved and the spins started along c. All the others leave it out. A small change in an actinide's spin doesn't show that the coupling matters little.", "A partly filled 5f shell has several states in r²SCAN, and a calculation can end in one that is up to 0.1 eV per atom above the lowest, with another gap and another ranking of the magnetic orders.", "The moments on neptunium are the spins alone, without the orbital moment, which opposes the spin and is usually as large or larger. The real moments on neptunium, and their order, may be quite different, or they may vanish.", "r²SCAN puts the filled 5f levels of neptunium too high and the empty ones too low, so the real gap may be much wider than r²SCAN's, as it was by 1.5 to 2 eV in our tests of three dioxides.", "With spin–orbit coupling a gap in r²SCAN is usually too narrow, so it needn't be nearer the real one than the gap without."], "caution": "Some of these results are doubtful; see the notes after them.", "values": {"magnetic_order": "ferromagnetic", "kind_of_order_is_decided_in_this_method": false, "net_moment_μB_per_formula_unit": 3.0, "magnetisation_T": 0.11, "site_moments_μB": {"Np": 2.6}, "with_spin_orbit": {"sizes_of_spin_moments_μB": {"Np": 2.46}, "net_spin_moment_μB_per_formula_unit": 2.85}, "without_it_on_the_same_k_points": {"sizes_of_spin_moments_μB": {"Np": 2.6}, "net_spin_moment_μB_per_formula_unit": 3.0}, "list_of_orders": [{"order": "spins opposed in 2/3 of the Np–Np pairs at 7.37 Å and 2/3 at 7.84 Å", "energy_meV_per_magnetic_atom": -0.1}, {"order": "spins opposed in 2/3 of the Np–Np pairs at 7.37 Å and 1/3 at 7.84 Å", "energy_meV_per_magnetic_atom": -0.1}, {"order": "parallel spins", "energy_meV_per_magnetic_atom": 0}, {"order": "spins opposed in none of the Np–Np pairs at 7.37 Å and all at 7.84 Å", "energy_meV_per_magnetic_atom": 0.0}]}, "structure": {"cell": {"a": 7.374, "c": 19.748}, "sites": [["Rb", "9d", 0.5, 0, 0.5], ["La", "9e", 0.5, 0, 0], ["Np", "3a", 0, 0, 0], ["O", "6c", 0, 0, 0.2742], ["O", "18h", 0.1546, 0.8454, 0.0563]], "relaxed_in": "r²SCAN", "starting_structure": "a calculated one from the Alexandria database"}, "ground_state": {"method": "r²SCAN", "program": "dft", "energy_above_hull_meV_per_atom": 28}, "notes_on_the_results": {"notes": ["By their coarse meshes of k-points, the list's energies can be several meV off.", "The magnetic order is undecided, since the lowest states are too close to rank with confidence. One of them has opposed spins and no net moment, and the values are for another. The spins lie 7.4 Å or more apart and hardly couple, so they would be paramagnetic at all but the lowest temperatures.", "No state is clearly lower than this one, of those found from five collinear starts. The list's distances and energies, per Np, are from rougher runs with fewer k-points, on the structure relaxed from parallel spins. With the full k-points, and relaxed only where that promised a gain, the best other state lies 0.1 meV per Np lower. That is so slight that parallel spins are shown by convention. The gap depends on the order: in r²SCAN and on the same k-points, another state, with opposed spins and no net moment, has a gap that is 0.06 eV wider. The list leaves out the state without moments, which lies at +1706."]}}